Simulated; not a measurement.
{"formula": "Y2MnPt3Al4", "space_group": "P-4m2", "property": "altermagnetism and spin splitting", "method": {"name": "r²SCAN", "program": "dft", "known_error": "Its classing of a given order agreed with a second analysis for all 137 antiferromagnets in our tests, so it is as sure as the calculated order and structure."}, "notes": ["In the calculated order, spins are opposed in half of the Mn–Mn pairs at 4.11 Å and in all at 5.82 Å. The real crystal's pattern can be another.", "The values leave out spin–orbit coupling.", "The remaining notes are on the crystal's structure and ground state.", "r²SCAN can give a metal moments that are too large, or that the real one lacks, and can choose the wrong order."], "caution": "The crystal's structure or ground state is in some doubt; see the notes after the results.", "structure": {"cell": {"a": 4.113, "c": 10.853}, "sites": [["Y", "2g", 0, 0.5, 0.2517], ["Mn", "1a", 0, 0, 0], ["Pt", "1b", 0.5, 0.5, 0], ["Pt", "2g", 0, 0.5, 0.6343], ["Al", "1c", 0.5, 0.5, 0.5], ["Al", "1d", 0, 0, 0.5], ["Al", "2g", 0, 0.5, 0.862]], "relaxed_in": "r²SCAN", "starting_structure": "a calculated one from the Alexandria database"}, "values": {"is_altermagnet": false, "largest_spin_moment_within_a_sphere_μB": 3.67}, "ground_state": {"method": "r²SCAN", "program": "dft", "energy_above_hull_meV_per_atom": 35, "magnetic_order": "antiferromagnetic"}, "notes_on_the_results": {"notes": ["It isn't an altermagnet, since a translation takes one spin's atoms to the other's, which makes the two spins' bands the same at every k-point. None of the orders that were searched is one.", "The remaining notes are on the crystal's structure and ground state.", "In its magnetic order, a distortion strains the crystal by up to 2.2% and shifts atoms by up to 0.04 Å, which is averaged out in the structure that is given."]}}